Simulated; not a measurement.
{"formula": "Hf3TaN", "space_group": "Pmn2_1", "property": "plasma frequency and Fermi velocity", "method": {"name": "r²SCAN", "program": "The DFT code and BoltzTraP2 26.3.1", "known_error": "In our tests on 28 metals, its plasma frequencies missed the measured ones by 13% in the median and were mostly too high, most of all in the magnets Fe and FeSn, at 1.7 and 2.6 times the measured."}, "notes": ["BoltzTraP2 interpolated the bands from 210 irreducible k-points. The sums over the Fermi surface are at 300 K, without spin–orbit coupling. The plasma frequency is Drude's, unscreened. All electrons are taken to have one mean free path λ, which isn't calculated. Correlations that make electrons heavier are left out."], "values": {"plasma_frequency_eV": 2.73, "rms_fermi_velocity_1e5_m_per_s": 2.97, "resistivity_times_mean_free_path_1e-16_ohm_m2": 20.4, "lowest_plasma_frequency_eV": 1.43, "highest_plasma_frequency_eV": 3.3, "resistivity_times_mean_free_path_along_best_axis_1e-16_ohm_m2": 14.5, "resistivity_times_mean_free_path_along_worst_axis_1e-16_ohm_m2": 64.4}, "structure": {"cell": {"a": 6.399, "b": 5.421, "c": 5.066}, "sites": [["Hf", "2a", 0, 0.168, 0], ["Hf", "4b", 0.2487, 0.6659, 0.0023], ["Ta", "2a", 0, 0.8189, 0.4902], ["N", "2a", 0, 0.5036, 0.7482]], "relaxed_in": "r²SCAN", "starting_structure": "a calculated one from the Alexandria database"}, "ground_state": {"method": "r²SCAN", "program": "dft", "energy_above_hull_meV_per_atom": 93, "magnetic_order": "none"}, "notes_on_the_results": {"notes": ["The plasma frequency is 3.30 eV along c, 3.08 along a and 1.43 along b, with a root mean square of 2.73. On their own k-mesh, these sums have 0.57 states per eV and atom at the Fermi level.", "The resistivity times λ is 14.5 × 10⁻¹⁶ Ω m² along c, 16.1 along a and 64.4 along b, with a harmonic mean of 20.4."]}, "run_times": {"this_property": ["r²SCAN single point with band energies (10 atoms, 240 k-points, bands at 84 k-points): 53 s on 4 vCPUs (AMD EPYC).", "r²SCAN single point with band energies, 2 runs (10 atoms, 240 k-points): 28 s (bands at 210 k-points) and 33 s (bands at 320 k-points) on 16 vCPUs (AMD EPYC).", "BoltzTraP2, band interpolation and Boltzmann transport, 2 runs (10 atoms): 3 s (7 bands, 84 irreducible k-points) and 3 s (6 bands, 210 irreducible k-points) on 4 vCPUs (Intel Xeon).", "Together these used 20 vCPU-minutes."]}}